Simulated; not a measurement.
{"formula": "CaMgAu", "space_group": "P-62m", "property": "Bader charges", "method": {"name": "r²SCAN, with Bader's analysis of the density", "program": "our DFT code", "known_error": "In our tests on over 100 crystals, our DFT code's and VASP's mean charges of an element differed by 0.01 e in the median, and by about 0.3 e at most, in perchlorates, where our DFT code's match a calculation with all the electrons."}, "notes": ["Sites are numbered by element in the order of the structure's list, and are given only where an element's atoms differ by 0.05 e or more.", "A Bader charge is not an oxidation state: in a salt it's usually smaller, and in an alloy it also counts how the atoms share the space.", "Our own script averages the atoms' charges, and gives any maximum of the density on a bond between two like atoms of a non-metal or metalloid to those atoms.", "Electrons between the atoms, as in an electride, count as an atom's unless the density has a maximum there.", "The values leave out spin–orbit coupling."], "caution": "The crystal's structure or ground state is in some doubt; see the notes after the results.", "values": {"mean_charges_e": {"Ca": 1.37, "Mg": 1.31, "Au": -2.68}, "charges_of_unlike_sites_e": {"Au1": -3.23, "Au2": -2.41}, "mean_basin_volumes_Å3": {"Ca": 14.8, "Mg": 9.6, "Au": 46.3}}, "structure": {"cell": {"a": 7.538, "c": 4.304}, "sites": [["Ca", "3f", 0.4103, 0, 0], ["Mg", "3g", 0.7553, 0, 0.5], ["Au", "1a", 0, 0, 0], ["Au", "2d", "1/3", "2/3", 0.5]], "relaxed_in": "r²SCAN", "starting_structure": "a calculated one from the Alexandria database"}, "ground_state": {"method": "r²SCAN", "program": "our DFT code", "energy_above_hull_meV_per_atom": 11, "magnetic_order": "none"}, "notes_on_the_results": {"notes": ["The remaining notes are on the crystal's structure and ground state.", "The crystal lies 11 meV per atom above another structure of this formula, one from OQMD in space group Pnma."]}, "run_times": {"this_property": ["Our DFT code, r²SCAN single point with Bader charges (9 atoms, 588 k-points): 27 s on 4 vCPUs (AMD EPYC)."]}}